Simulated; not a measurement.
{"formula": "TlIO4", "space_group": "I4_1/a", "property": "spin–orbit splittings at the band edges", "method": {"name": "r²SCAN with spin–orbit coupling", "program": "dft", "known_error": "In our tests on 11 semiconductors with no atom heavier than tellurium, r²SCAN's split-off energies were typically 5% under the measured ones (in Carrier and Wei, arXiv:cond-mat/0403409), while its gaps are usually too narrow, and its spin splittings have had only one test against measurement (Sakano et al., arXiv:1205.3005)."}, "notes": ["The bands, and so the gap, were made self-consistent with spin–orbit coupling, with no atom moved.", "The crystal has an inversion, which with time reversal keeps every level twofold, so no band's spins are split.", "Coordinates of k are in the reciprocal axes of the conventional cell.", "The remaining notes are on the crystal's structure and ground state.", "The gap in r²SCAN is typically 20 to 30% too narrow, by our tests."], "structure": {"origin_choice": 2, "cell": {"a": 5.906, "c": 12.682}, "sites": [["Tl", "4a", 0, 0.25, 0.125], ["I", "4b", 0, 0.25, 0.625], ["O", "16f", 0.1291, 0.0372, 0.7043]], "relaxed_in": "r²SCAN", "starting_structure": "a calculated one from the Materials Project"}, "values": {"r²SCAN_gap_without_the_coupling_eV": 2.35, "r²SCAN_gap_with_the_coupling_eV": 2.32, "valence_top_at": "near k = (0.27, 0.02, 0)", "conduction_bottom_at": "near k = (0.57, 0.14, 0.02)", "valence_spin_splitting_meV": 0, "valence_spin_splitting_coefficient_α_eV_Å": 0, "conduction_spin_splitting_meV": 0, "conduction_spin_splitting_coefficient_α_eV_Å": 0}, "ground_state": {"method": "r²SCAN", "program": "dft", "energy_above_hull_meV_per_atom": 140, "magnetic_order": "none"}, "notes_on_the_results": {"notes": ["Without the coupling, neither edge is a threefold level that lies clear of the other bands, so no split-off energy is given."]}, "run_times": {"this_property": ["r²SCAN+SOC single point with band energies (12 atoms, 4×4×4 k-mesh, with a search for the band edges over many further k-points): 12 s on 16 vCPUs (AMD EPYC)."]}}